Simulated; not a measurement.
{"formula": "Sr5Al2F16", "space_group": "Ccce", "property": "large polarons", "method": {"name": "r²SCAN, by Fröhlich's model and Feynman's solution of it, from the band masses, the Born charges and the vibrations at Γ", "program": "dft", "known_error": "In our tests on six simple semiconductors and halides, the electrons' coupling lay within 20% of the value that follows from measurements in five (listed by Devreese, arXiv:cond-mat/0004497) and was half of it in CuCl (whose measured phonon we took from memory), and holes, edges of d or f bands and compounds of Pb, Bi or Po weren't tested."}, "notes": ["Masses are in electron masses, at the polar phonons' energy from each band edge, and α is the Fröhlich coupling. The model leaves out short-range forces, which can trap a carrier whatever its α.", "Here k is in the reciprocal vectors of the cell that is given.", "The remaining notes are on the crystal's structure and ground state.", "The gap of a halide in r²SCAN is typically 25 to 35% too narrow, by our tests."], "caution": "Some of these results are doubtful; see the notes after them.", "structure": {"origin_choice": 2, "cell": {"a": 7.457, "b": 12.487, "c": 14.084}, "sites": [["Sr", "4a", 0, 0.25, 0.25], ["Sr", "8g", 0, 0.25, 0.5332], ["Sr", "8h", 0.25, 0, 0.1221], ["Al", "8h", 0.25, 0, 0.3711], ["F", "16i", 0.0494, 0.0838, 0.8715], ["F", "16i", 0.1479, 0.081, 0.4623], ["F", "16i", 0.164, 0.0841, 0.2792], ["F", "16i", 0.1907, 0.1979, 0.1038]], "relaxed_in": "r²SCAN", "starting_structure": "a measured one from the Crystallography Open Database"}, "values": {"electron_frohlich_coupling": null, "electron_polaron_binding_meV": null, "electron_polaron_mass_m_e": null, "hole_frohlich_coupling": null, "hole_polaron_binding_meV": null, "hole_polaron_mass_m_e": null, "mean_longitudinal_polar_phonon_meV": null}, "ground_state": {"method": "r²SCAN", "program": "dft", "energy_above_hull_meV_per_atom": 0, "magnetic_order": "none"}, "notes_on_the_results": {"notes": ["A vibration at Γ is too near zero to tell whether the crystal would distort. It lies at 18i cm⁻¹, and its kinetic energy is 85% F and 14% Sr.", "ε∞ is 2.09. What follows is for the undistorted crystal, and leaves out any vibration that stays imaginary with the long wave's own field. By the others, 1/ε∞ − 1/ε₀, as a mean over directions, is 0.348. The longitudinal polar modes that screen most lie between 21 and 84 meV. One mean stands for them only roughly. Of all this, only ε∞ counts as a value.", "Electrons, at Γ: the conductivity mass is 0.58, and α uses ⟨√m⟩² = 0.58. Summed over the polar modes, α is 4.84, and with a mean phonon of 44 meV the length √(ħ/2mω) is 12.3 Å. The polaron is bound by 228 meV, and its mass is 2.1. None of these numbers for the electrons counts as a value, since the crystal may distort.", "Holes, at Γ: the conductivity mass is 6.6, and α uses ⟨√m⟩² = 8.9. Summed over the polar modes, α is 18.87, and with a mean phonon of 44 meV the length √(ħ/2mω) is 3.1 Å. The polaron is bound by 1790 meV, and its mass is 29000. With the band's anisotropy, the coupling is taken to add to the polaron's mass as α = 22.32 would in a round band. By direction and band, the masses run from about 4.8 to 32 or more, so one mass stands for them only roughly. The polaron's binding and mass are unsure, since so strongly coupled a carrier may well trap itself and hop, which a large polaron's model doesn't describe. None of these numbers for the holes counts as a value, since the crystal may distort, and since in r²SCAN another valley at the zone-boundary point k = (0, 1, 0), or a flat stretch of the band, lies within 0.05 eV of their edge, and the model leaves that out."]}, "run_times": {"this_property": ["r²SCAN DFPT Γ-point phonons, permittivity and Born charges with their ground state (46 atoms, 18 k-points, further k-points of its own for the field's response): 4.1 min on 16 vCPUs (AMD EPYC).", "r²SCAN single point with band energies, 3 runs (46 atoms, 18 k-points): from 12 s (bands at 5 k-points) to 54 s (bands at 56 k-points) on 16 vCPUs (AMD EPYC), summing to 81 s.", "Together these used 87 vCPU-minutes."]}}